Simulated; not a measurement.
{"formula": "MnZrTe3", "space_group": "P2_1/m", "property": "dielectric response", "method": {"name": "r²SCAN+U+rVV10 (U = 1.7 eV on Mn) finite displacements for the vibrations and the Born charges, by forces and Berry phases, and PBEsol+U (U = 3.9 eV on Mn) perturbation theory for the electronic permittivity, at 0 K, in its magnetic order", "program": "dft", "known_error": "In our tests on magnetic insulators, nearly all with a U, PBEsol's electronic permittivity on its own structures was typically 17% above the measured one (17 crystals, whose mean errors ran from 5 to 40%), and in CrN, where it stood in as it does here, both permittivities were about 35% above those of one measured film."}, "notes": ["The remaining notes are on the crystal's structure and ground state.", "The ground state's band edges weren't searched for again with spin–orbit coupling, so its gap with that may be too wide. The ground state's two gaps alone don't show whether spin–orbit coupling has inverted the bands.", "r²SCAN+rVV10 can choose the wrong magnetic order, or give one to a crystal that really has none."], "caution": "Some of these results are doubtful; see the notes after them.", "structure": {"cell": {"a": 8.147, "b": 4.012, "c": 8.221, "beta": 96.16}, "sites": [["Mn", "2e", 0.1325, 0.25, 0.1629], ["Zr", "2e", 0.6196, 0.25, 0.2661], ["Te", "2e", 0.1133, 0.25, 0.8137], ["Te", "2e", 0.3201, 0.25, 0.4683], ["Te", "2e", 0.6234, 0.25, 0.8926]], "relaxed_in": "r²SCAN+rVV10", "starting_structure": "a calculated one from the Alexandria database"}, "values": {"static_permittivity": null, "electronic_permittivity": null, "ionic_permittivity": null, "refractive_index": null, "principal_refractive_indices": null, "birefringence": null, "reflectance_below_the_gap": null, "electronic_polarisability_Å3_per_formula_unit": null, "static_permittivity_tensor": null, "electronic_permittivity_tensor": null, "born_charges_e": null, "infrared_active_frequencies_cm-1": null, "permittivity_that_each_adds": null, "other_optical_frequencies_cm-1": null, "highest_polar_longitudinal_frequency_cm-1": null}, "ground_state": {"method": "r²SCAN+rVV10", "program": "dft", "energy_above_hull_meV_per_atom": 86, "magnetic_order": "antiferromagnetic"}, "notes_on_the_results": {"notes": ["Those differ slightly, which adds to the error of any difference between the runs, and can by itself fail a check.", "In r²SCAN+rVV10 the gap is under 0.3 eV, so the crystal was relaxed again in r²SCAN+U+rVV10, with a U of 1.7 eV on Mn. These results are for that crystal, and the structure that is given is the one from which it began. The new cell is 1.7% larger, and its gap on the k-mesh is 0.36 eV.", "The numbers that follow are only as calculated, and are too unsure to count as results. In r²SCAN+U+rVV10 the least direct gap is only 0.30 eV, just under our limit of 0.3 eV, below which the response to a field may not be converged. In PBEsol+U the gap is only 0.06 eV, under our limit of 0.1 eV, below which the response to a field may not be converged.", "Perturbation theory here doesn't take r²SCAN with spin, so the electronic permittivity is PBEsol+U's, on the same structure. HSE06 gave no electronic permittivity. The response to a field didn't converge with the k-points of our usual mesh, and no finer one was run. So PBEsol stood in for HSE06, with a U of 3.9 eV on Mn. In our tests PBEsol+U's value was 8 to 34% above HSE06's in seven magnets, and 81% in one with a narrow gap, so it doesn't compare well with another crystal's in HSE06.", "Electronic permittivity ε∞, with the ions held: 29.45 along b, and from 19.08 to 28.83 in the plane of a and c, with a mean of 25.79. Well below the gap and above the vibrations, the mean gives a refractive index of 5.078, and the birefringence is 1.059.", "Born charges in e, as means over directions: Mn +3.06 (principal values +2.43, +2.83 and +3.93), Zr +3.19 (principal values +2.07, +2.74 and +4.76), Te1 −2.72 (principal values −3.98, −2.78 and −1.39), Te2 −1.63 (principal values −2.54, −1.83 and −0.52), Te3 −1.91 (principal values −2.97, −1.82 and −0.93).", "Static permittivity, with the ions free and the cell held: 38.5 along b, and from 25.6 to 34.2 in the plane of a and c, with a mean of 32.8. Of the 6.97 that the ions add to the mean permittivity, 1.83 comes from the vibration at 164 cm⁻¹ (kinetic energy 74% Zr and 24% Te), 1.45 from that at 146 cm⁻¹ (64% Mn and 33% Te) and 1.18 from that at 121 cm⁻¹ (67% Mn and 31% Te). The lowest vibration that adds 0.1 or more is at 117 cm⁻¹ (91% Te), and adds 0.84. The polar vibrations' mean frequency, weighted by what each adds and taken over inverse squares, is 143 cm⁻¹.", "Optical vibrations at Γ, without the longitudinal shift, run from 55 to 201 cm⁻¹, and number 27. The lowest optical vibration's kinetic energy is 74% Te and 24% Mn, and the highest one's 68% Zr and 31% Te. With the field that a long polar wave brings, the highest frequency in any direction is 207 cm⁻¹, and that vibration's kinetic energy is 61% Zr and 33% Te.", "Spin–orbit coupling more than halves the gap in r²SCAN+rVV10, so these values, which leave it out, may be far off.", "A comparison in PBEsol, with a U of 3.9 eV on Mn, without dispersion forces, on the crystal relaxed again, gave no result. In PBEsol+U the crystal has no gap, so it screens a steady field completely. That relaxation, and any run in PBEsol with phonons or Berry phases, count in this record's times, but not in its values.", "The remaining notes are on the crystal's structure and ground state.", "Calculated moments can open a gap as narrow as this crystal's in one that is really a metal, as r²SCAN's do in TaSe₂, though a real gap may also be wider."]}, "run_times": {"this_property": ["r²SCAN+U+rVV10 single point, 3 runs (20 atoms, spin-polarised): from 17 s (20 k-points) to 39 s (96 k-points) on 16 vCPUs (Intel Xeon), summing to 79 s.", "r²SCAN+U+rVV10 single point, 2 runs (20 atoms, 12 k-points, spin-polarised, light settings): 26 to 37 s each on 4 vCPUs (Intel Xeon).", "r²SCAN+U+rVV10 relaxation (20 atoms, 48 k-points, spin-polarised, 6 steps): 36 s on 16 vCPUs (Intel Xeon).", "r²SCAN+U+rVV10 search for the lowest filling of the orbitals (20 atoms, 6 k-points, spin-polarised, light settings): 74 s on 4 vCPUs (Intel Xeon).", "r²SCAN+U+rVV10 single point with band energies, 3 runs (20 atoms, 84 k-points, spin-polarised): from 28 s (bands at 20 k-points) to 99 s (bands at 92 k-points) on 16 vCPUs (Intel Xeon), summing to 2.8 min.", "r²SCAN+U+rVV10 finite-difference Γ-point phonons with their ground state (20 atoms, 84 k-points, spin-polarised): 23 min on 16 vCPUs (Intel Xeon).", "r²SCAN+U+rVV10 single point with Berry-phase polarisation, 21 runs (20 atoms, 108 k-points, spin-polarised): 35 s to 5.1 min each on 16 vCPUs (Intel Xeon), summing to 48 min.", "HSE06 single point (20 atoms, 20 k-points, spin-polarised): 24 min on 16 vCPUs (Intel Xeon).", "HSE06 DFPT permittivity and Born charges with their ground state (20 atoms, 20 k-points, spin-polarised): 2.4 h on 32 vCPUs (Intel Xeon).", "PBEsol+U single point, 6 runs (20 atoms, spin-polarised): from 20 s (12 k-points, light settings) to 34 s (20 k-points) on 4 vCPUs (Intel Xeon), summing to 2.7 min.", "PBEsol+U single point, 2 runs (20 atoms, spin-polarised): 24 s (162 k-points) and 25 s (84 k-points) on 16 vCPUs.", "PBEsol+U search for the lowest filling of the orbitals, 3 runs (20 atoms, 6 k-points, spin-polarised, light settings): 25 to 39 s each on 4 vCPUs (Intel Xeon), summing to 1.7 min.", "PBEsol+U single point with band energies, 6 runs (20 atoms, spin-polarised): from 25 s (84 k-points, bands at 32 k-points) to 1.8 min (162 k-points, bands at 118 k-points) on 16 vCPUs, summing to 5.6 min.", "PBEsol+U DFPT permittivity and Born charges with their ground state (20 atoms, 84 k-points, spin-polarised): 45 min on 32 vCPUs (Intel Xeon).", "PBEsol+U DFPT permittivity and Born charges with their ground state (20 atoms, 288 k-points, further k-points of its own for the field's response, spin-polarised): 37 min on 16 vCPUs (Intel Xeon).", "PBEsol+U relaxation, 2 runs (20 atoms, spin-polarised): 22 s (84 k-points, 2 steps) and 33 s (48 k-points, 6 steps) on 16 vCPUs (Intel Xeon).", "Together these used 139 vCPU-hours."]}}